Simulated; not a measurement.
{"step": "Ga–H + H on an anion → bare Ga + H₂, in a cell of charge +1", "site": "a dangling bond on Ga, backed by two As and one O", "place": "0.5 Å into the In₀.₅Ga₀.₅As from interface 2, the lower cation-terminated (001) face of In₀.₅Ga₀.₅As under Al₂O₃", "stack": "Al₂O₃ on cation-terminated In₀.₅Ga₀.₅As(001)", "series": ["H that takes the H off one passivated site (at H122, a dangling bond on Ga, backed by two As and one O) in a stack of Al₂O₃ on cation-terminated In₀.₅Ga₀.₅As(001), by that H", "the step X–H + H on an anion → bare X + H₂, in a cell of charge +1 (X is the site's own atom), at the dangling bonds in a stack of Al₂O₃ on cation-terminated In₀.₅Ga₀.₅As(001)"], "model": "The clean cell has 262 atoms and is 11.8 × 11.7 Å in the plane. It repeats 19 Å of In₀.₅Ga₀.₅As and 13 Å of amorphous Al₂O₃, with no vacuum. The cell is a periodic stack of 19 Å of In₀.₅Ga₀.₅As(001), at its own r²SCAN lattice in the plane, and 13 Å of amorphous Al₂O₃, of about 3.2 g/cm³. The alloy is ordered, with In and Ga in alternate planes that are normal to the interface. The channel's two faces have 19 In–O, 14 Ga–O and 2 Ga–H bonds. The film has just enough oxygen to close every shell. The learned potentials NEP89 and PET-MAD melted the film and cooled it over about 140 ps, with restraints that kept the faces' chosen bonds, the layers and a small dipole, and kept it from crystallising. It was chosen from several such quenches for a clean gap and a weak field in the channel, in r²SCAN. r²SCAN made and undid 12 defects in it, to let it settle, and relaxed its atoms and its period. A real interface has many local structures, and this is only one model. The disorder of so small a cell leaves a built-in field of about 0.5 V/nm in the film, in HSE06, which shifts its levels with depth.", "method": "Plane-wave PAW DFT in our DFT code, with waves that fade out about a cutoff of 510 eV and end at 561, the one k-point (¼, ¼, ¼) and 0.01 eV of Gaussian smearing. A model of springs sketched routes for this step, with its possible partners and the sides from which they meet. A learned potential followed those, and proposed 4 routes. The meta-GGA r²SCAN took a single point at each one's top, and relaxed the ends of the lowest 3, with all atoms free in a fixed lattice. It ran a climbing-image nudged elastic band of five inner images on 1 of them. The screened hybrid HSE06 then relaxed that route's ends and band again. The values in the double range-separated hybrid HISS are single points on HSE06's structures. A charge's periodic images are removed by this study's own solution of Komsa and Pasquarello's model for layered dielectrics. A band edge is the bulk's in the same functional, lined up by the potential in its layer. Every functional's start, top and end were solved with a search for lower electronic states. This is one step at one site of one model, and another mechanism can be lower. The energies have no vibrations, tunnelling or temperature.", "known_errors": "Against 10 measured activation energies of H₂'s reaction with dangling bonds and of the H's loss, with zero-point terms, HSE06 was 0.35 eV off on average (16% of their size). That missed our marks, but beat predicting no change between like cases. The others' mean misses were: HISS 0.36 eV (17%), r²SCAN 0.39 eV (18%). At the Si and Ge of a channel, its barriers counted from H₂ in the gas were on average 0.33 eV too low (21%), and its energies to free an H atom 0.48 eV too high (18%). Some of the measured barriers count from H₂ dissolved in the oxide, which could move that first error by 0.1 eV (6%) either way. Those are all in Si, SiGe, SiC or SiO₂, and no other material's, passivant's or step's energy was checked. This stack's HSE06 barrier for holes from In₀.₅Ga₀.₅As into amorphous Al₂O₃, as a mean over its interfaces, is 0.50 eV (19%) under one laboratory's measurement. This stack's HSE06 barrier for electrons from the valence edge of In₀.₅Ga₀.₅As into amorphous Al₂O₃, as a mean over its interfaces, is 0.08 eV (2%) under the median of 2 laboratories' measurements. In 162 cases drawn at random, a wider search from another seed found a top over 0.1 eV lower in r²SCAN for 11, by up to 1.05 eV (65% of its barrier). In 124 cases, VASP's r²SCAN barrier on the same structures differed by 0.01 eV on average (0.9%). A site alone was relaxed once from the clean stack's structure, with no search for lower forms. ", "notes": ["The two paths differ in whether O165–Al213 changes, so some of the functionals' spread may come from that."], "conventions": "The reaction energy is the end's less the start's. Each is this route's own local minimum, with the reactants or the products side by side, and their lowest form can lie well under it. Atoms keep their numbers in the clean stack, but for added ones and the site's own H, which follow those, and z runs across the layers. Each near atom is given in one periodic image, so a bond may cross the cell's edge. An IAO charge is an atom's charge in our DFT code's intrinsic atomic orbitals. This thin cell's gap is wider than the bulk's, so it can hold a carrier on atoms that it would leave in a thick layer.", "bonds_in_HSE06": {"broken": ["Ga2–H263", "O249–H264"], "formed": ["O165–Al213", "O249–Al258", "H263–H264"]}, "barrier_eV": {"HSE06": 0.91, "HISS": 1.06, "r²SCAN": 0.79}, "reverse_barrier_eV": {"HSE06": 0.3, "HISS": 0.34, "r²SCAN": 0.28}, "reaction_energy_eV": {"HSE06": 0.61, "HISS": 0.72, "r²SCAN": 0.51}, "eV over the neutral dangling bond alone, H₂ in the gas and a hole at the valence edge of In₀.₅Ga₀.₅As": {"start": {"HSE06": -1.71, "HISS": -2.08, "r²SCAN": -1.37}, "top": {"HSE06": -0.8, "HISS": -1.02, "r²SCAN": -0.58}, "end": {"HSE06": -1.1, "HISS": -1.36, "r²SCAN": -0.86}}, "agreement_of_the_functionals": {"spread_of_the_barrier": "0.27 eV, or 30% of HSE06's barrier", "all_give_the_reaction_energy_one_sign": true}, "paths": {"HSE06": {"distance_along_it_angstrom": [0.0, 0.57, 1.33, 1.94, 2.87, 4.09, 5.19], "uncorrected_energy_eV": [0.0, 0.03, 0.23, 0.91, 0.82, 0.77, 0.63], "lengths_angstrom": {"Ga2–H263": [1.58, 1.58, 1.59, 1.83, 2.19, 2.34, 2.8], "O165–Al213": [2.53, 2.31, 2.24, 2.21, 2.2, 2.2, 2.19], "O249–Al258": [2.35, 2.28, 2.16, 2.03, 1.95, 1.94, 1.93], "O249–H264": [0.98, 0.97, 0.99, 1.49, 2.08, 2.7, 3.37], "H263–H264": [2.45, 2.11, 1.48, 0.86, 0.76, 0.75, 0.76]}}, "r²SCAN": {"distance_along_it_angstrom": [0.0, 1.0, 1.84, 2.59, 3.56, 4.38, 5.16], "uncorrected_energy_eV": [0.0, 0.12, 0.8, 0.73, 0.72, 0.61, 0.53], "lengths_angstrom": {"Ga2–H263": [1.58, 1.58, 1.83, 2.15, 2.35, 2.41, 2.81], "O249–Al258": [2.33, 2.21, 2.02, 1.96, 1.95, 1.94, 1.94], "O249–H264": [0.98, 0.98, 1.52, 2.02, 2.44, 2.91, 3.35], "H263–H264": [2.43, 1.69, 0.85, 0.76, 0.75, 0.75, 0.76]}}}, "hydrogen's_vibrations_in_r²SCAN": {"moving_atoms_with_all_others_held": ["H263", "H264"], "harmonic_modes_per_cm": {"start": [544, 696, 816, 950, 1831, 3350], "top": [241, 377, 911, 1094, 1277, 2728], "end": [128, 343, 402, 503, 627, 4158]}, "note": "The top's unstable mode needs atoms that are held here, so it isn't among these, and the top's zero-point term keeps a mode too many.", "zero_point_energy_to_add_eV": {"barrier": {"H": -0.097, "D": -0.068}, "reverse_barrier": {"H": 0.029, "D": 0.02}, "reaction_energy": {"H": -0.126, "D": -0.089}}}, "rates": {"about": "Estimates as (kT/h) exp(−barrier/kT), with any zero-point term above, and with no entropy or tunnelling. They are for atoms that already lie as at that end, so the supply of a reactant isn't in them. A barrier under 0.15 eV has none, nor has a path with no top between its ends, or an end that is held or that lies over a dip. The isotope ratio is from the harmonic partition functions of the modes above. An error of 0.1 eV is a factor of 18 at 125 °C, and of 6 at 400 °C.", "forward at 125 °C": {"log10_per_second": {"HSE06": 2.6, "HISS": 0.7, "r²SCAN": 4.1}, "spread_in_decades": 3.4, "rate_over_that_with_D_for_every_moving_H": 1.9}, "forward at 400 °C": {"log10_per_second": {"HSE06": 7.1, "HISS": 5.9, "r²SCAN": 8.0}, "spread_in_decades": 2.1, "rate_over_that_with_D_for_every_moving_H": 1.4}, "reverse at 125 °C": {"log10_per_second": {"HSE06": 8.8, "HISS": 8.2, "r²SCAN": 9.0}, "spread_in_decades": 0.8, "rate_over_that_with_D_for_every_moving_H": 1.1}, "reverse at 400 °C": {"log10_per_second": {"HSE06": 10.7, "HISS": 10.4, "r²SCAN": 10.8}, "spread_in_decades": 0.4, "rate_over_that_with_D_for_every_moving_H": 1.2}}, "electrons_in_HSE06": {"gap of In₀.₅Ga₀.₅As, eV": 0.52, "start": {"iao_charges": {"H263": -0.15, "H264": 0.39, "Ga2": 0.42, "O249": -0.76}}, "top": {"iao_charges": {"H263": -0.1, "H264": 0.2, "Ga2": 0.57, "O249": -0.86}}, "end": {"iao_charges": {"H263": -0.03, "H264": 0.06, "Ga2": 0.61, "O249": -0.92}}}, "ends_in_HSE06": {"start": [{"atom": "H263", "bonds_angstrom": {"Ga2": 1.579}}, {"atom": "H264", "bonds_angstrom": {"O249": 0.976}}, {"atom": "Ga2", "bonds_angstrom": {"H263": 1.579, "O118": 1.87, "As9": 2.456, "As10": 2.548}, "bond_angles_degrees": [97.7, 101.9, 111.4, 113.4, 113.7, 119.4]}, {"atom": "O249", "bonds_angstrom": {"H264": 0.976, "Al142": 1.91, "Al148": 1.949}, "bond_angles_degrees": [96.6, 107.8, 121.9]}], "end": [{"atom": "H263", "bonds_angstrom": {"H264": 0.756}}, {"atom": "H264", "bonds_angstrom": {"H263": 0.756}}, {"atom": "Ga2", "bonds_angstrom": {"O118": 1.803, "As9": 2.422, "As10": 2.501}, "bond_angles_degrees": [106.5, 119.6, 130.1]}, {"atom": "O249", "bonds_angstrom": {"Al142": 1.824, "Al148": 1.837, "Al258": 1.933}, "bond_angles_degrees": [90.8, 97.4, 147.5]}]}, "near_atoms_in_HSE06_angstrom": {"start": {"H264": [-0.7, 0.32, -0.55], "H263": [0.66, -0.97, 1.04], "O249": [-0.49, -0.1, -1.4], "Ga2": [-0.37, -0.27, 2.02], "Al258": [-0.46, -2.39, -0.9], "Al142": [1.31, -0.41, -1.97], "O121": [-1.8, -2.04, 0.19], "O118": [-1.84, 0.49, 1.14], "O262": [1.28, -2.0, -1.24], "Al197": [-2.88, -0.61, 0.28], "Al148": [-0.94, 1.17, -2.81], "O153": [2.66, 0.56, -1.23], "O205": [0.95, 1.3, -2.8], "O183": [-1.64, 2.41, -1.74], "Al206": [2.03, 2.29, -1.59], "As10": [1.28, 1.23, 3.24], "O227": [-3.6, 0.42, -1.02], "O156": [-1.14, -2.57, -2.56], "O236": [0.21, -4.05, -0.57], "O243": [1.01, -0.99, -3.7], "Al225": [-3.3, 2.14, -1.25], "O261": [-2.47, 0.25, -3.42], "As9": [-1.47, -1.84, 3.56], "Al190": [1.91, -3.76, -1.36], "O125": [2.98, -3.75, 0.13], "In5": [3.01, -3.42, 2.18], "Al213": [-4.73, -2.73, -0.45], "O165": [5.11, -1.37, -1.19]}, "top, those over 0.1 Å from the start": {"H264": [0.0, 0.0, 0.0], "H263": [0.43, -0.07, 0.74], "O249": [-0.4, -0.22, -1.42], "Ga2": [-0.65, 0.07, 2.2], "Al258": [-0.47, -2.2, -0.97], "O121": [-1.76, -1.89, 0.24], "O118": [-2.18, 0.65, 1.37], "Al148": [-0.91, 1.07, -2.7], "O236": [0.16, -3.94, -0.58], "Al213": [-4.85, -2.64, -0.5], "O165": [5.29, -1.41, -1.18]}, "end, those over 0.1 Å from the start": {"H264": [1.65, -1.44, 0.89], "H263": [1.63, -1.2, 1.61], "O249": [-0.42, -0.24, -1.48], "Ga2": [-0.75, 0.07, 2.38], "Al258": [-0.47, -2.11, -0.98], "O121": [-1.74, -1.88, 0.27], "O118": [-2.14, 0.65, 1.38], "O262": [1.37, -1.94, -1.2], "Al148": [-0.91, 1.05, -2.69], "O236": [0.17, -3.9, -0.58], "Al213": [-4.86, -2.62, -0.51], "O165": [5.31, -1.4, -1.18]}}, "run_times": ["r²SCAN relaxation in our DFT code (262 atoms): 176 s on 16 vCPUs (AMD EPYC).", "r²SCAN single point with a search for lower states in our DFT code, 5 runs (261 to 263 atoms): 110 to 294 s each on 32 vCPUs (AMD EPYC, Intel Xeon).", "sketches of the reaction's routes from a model of springs: 3 s on 2 vCPUs (AMD EPYC).", "searches for saddles and their ends with a learned potential, and not DFT (263 atoms): 90 s on one shared H100.", "r²SCAN single point in our DFT code, 4 runs (263 atoms): 79 to 213 s each on 16 vCPUs (AMD EPYC, Intel Xeon).", "r²SCAN relaxation of a reaction's end in our DFT code, 7 runs (261 to 263 atoms): 160 to 440 s each on 16 vCPUs (AMD EPYC, Intel Xeon).", "r²SCAN elastic band in our DFT code (263 atoms): 739 s on 32 vCPUs (AMD EPYC).", "HSE06 relaxation in our DFT code (262 atoms): 330 s on 32 vCPUs (AMD EPYC).", "HSE06 single point with a search for lower states in our DFT code, 2 runs (261 to 262 atoms): 55 to 70 s each on one H200.", "HSE06 relaxation of a reaction's end in our DFT code (263 atoms): 610 s on 32 vCPUs (Intel Xeon).", "HSE06 relaxation of a reaction's end in our DFT code (263 atoms): 25 s on one H100.", "HSE06 elastic band in our DFT code (263 atoms): 3,107 s on 60 vCPUs (AMD EPYC).", "HSE06 single point with a search for lower states in our DFT code (263 atoms): 2,089 s on 60 vCPUs (AMD EPYC).", "HSE06 single point with a search for lower states in our DFT code, 2 runs (263 atoms): 55 to 56 s each on one H100.", "HSE06 relaxation of a reaction's end in our DFT code (261 atoms): 33 s on one H200.", "HISS single point with a search for lower states in our DFT code, 4 runs (262 to 263 atoms): 68 to 74 s each on one H100.", "HISS single point with a search for lower states in our DFT code (261 atoms): 80 s on one H200.", "r²SCAN displacements of hydrogen in our DFT code, 3 runs (263 atoms): 611 to 866 s each on 16 vCPUs (Intel Xeon)."]}